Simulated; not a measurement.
{"formula": "InGaN2", "space_group": "I-42d", "property": "point defect", "of": {"defect": "N on Ga's site"}, "method": {"name": "HSE06 supercell at one k-point, with the atoms held where r²SCAN left them after a search in PBEsol, and corrected for its size", "program": "VASP 6.6.1, with our DFT code for the band gap and the permittivities, and pydefect 0.10.1 for the correction", "known_error": "This sort of defect wasn't checked systematically, but donors' levels deeper than 0.1 eV were 0.3 eV from measured ones on average, and anion vacancies' 0.5 eV."}, "notes": ["Charges from +2 to −2 were calculated, in a supercell of 64 atoms whose images lie 9.5 Å apart. There, at one mean-value k-point, away from Γ, VASP relaxed 21 defect structures with PBEsol, and then, with r²SCAN, the best at each charge that the defect held. A relaxation stops, often at its first step in the second functional, once it is predicted to gain under 4 meV more in the first or 8 meV in the second, and that gain is counted. One that runs out of steps may have up to 50 meV left. The size correction (after Kumagai and Oba) uses a static permittivity of 12.0 to 12.3 by axis.", "Only the nearest neighbours are listed, so longer bonds may be left out."], "caution": "Some of these results are doubtful; see the notes after them.", "values": {"host_band_gap_eV": 1.5, "stable_charges": null, "transition_levels": [{"charges": "+2/+1", "above_valence_band_eV": 1.2, "below_conduction_band_eV": 0.3}, {"charges": "+1/0", "above_valence_band_eV": null, "below_conduction_band_eV": null}]}, "structure": {"cell": {"a": 4.771, "c": 9.364}, "sites": [["In", "4a", 0, 0, 0], ["Ga", "4b", 0, 0, 0.5], ["N", "8d", 0.2863, 0.25, 0.125]], "relaxed_in": "r²SCAN", "starting_structure": "a calculated one from the Alexandria database"}, "ground_state": {"method": "r²SCAN", "program": "our DFT code", "energy_above_hull_meV_per_atom": 33, "magnetic_order": "none"}, "notes_on_the_results": {"notes": ["VASP then ran HSE06 on three of the defect's structures and on the perfect cell, with the atoms held. Those are the states that were stable in r²SCAN or might become so, and the hybrid hasn't tested any other charge. The valence-band top is the perfect cell's highest level, moved by r²SCAN's step from its k-point to the true top, and the gap of 1.5 eV is HSE06's by our DFT code.", "The study in r²SCAN has these doubts. At a charge of +1 the electron is loosely trapped. In our tests such ones came out up to 1.1 eV deeper than in HSE06, so that charge's energy and levels aren't settled. A separate search, for the crystal's doping limits, found this defect lower, with a formation energy at the valence-band top of 3.81 eV at a charge of +3. So which charges are stable isn't settled, nor is any level or energy that this undercuts. Whether a charge more negative than +1 is stable isn't known, since that turns on an energy that this method can't give. The hybrid ran only on its structures, so a level beside a charge of +3 isn't settled here either.", "As the Fermi level rises through the gap, the defect's charge seems to go from +2 to +1, then 0. (+2/+1) lies 1.20 eV above the valence-band top and 0.30 eV below the conduction-band bottom. (+1/0) isn't settled: at a charge of 0, a further electron may well be held like the one before it, but this method can't show by how much. It isn't known whether the defect can turn negative.", "Counting from the valence-band top, the study from r²SCAN's energies, in the same gap, has (+2/+1) at 1.20 eV; (+1/0) not settled. That study's energy at a charge of +1 isn't plain r²SCAN's, whose self-interaction tends to spread a carrier. The trapped electron's energy is taken from its orbital, as calculated in the same structure without that carrier. Not all of that study's levels are settled.", "At a charge of +2, it has 3 N at 1.38 Å, where Ga had 4 N at 1.96 Å (of which 1 N is now 2.76 Å away), and lies 0.6 Å off the site. At a charge of +1, with one unpaired electron and 54% of the atoms' spin on one N, it has 3 N at 1.42 to 1.45 Å, where Ga had 4 N at 1.96 Å (of which 1 N is now 2.63 Å away), and lies 0.5 Å off the site.", "At a charge of +2, HSE06 leaves a force of 1.2 eV/Å, net of any in the perfect cell, on an atom, so that state might gain up to some tenths of an eV by relaxing.", "The remaining notes are on the crystal's structure and ground state.", "At its size, the gap in r²SCAN is typically 20 to 40% too narrow, by our tests, and can be under half the real one."]}, "run_times": {"this_property": ["Our DFT code, r²SCAN single point (8 atoms, 5×5×5 k-mesh): 7 s on 4 vCPUs (AMD EPYC).", "Our DFT code, HSE06 single point (8 atoms, 147 k-points): 8.5 min on 16 vCPUs (AMD EPYC).", "Our DFT code, r²SCAN single point with band energies (8 atoms, 6×6×6 k-mesh, bands at 4 k-points): 8 s on 4 vCPUs (AMD EPYC).", "Our DFT code, r²SCAN DFPT Γ-point phonons, permittivity and Born charges with their ground state (8 atoms, 400 k-points, further k-points of its own for the field's response): 30 s on 16 vCPUs (AMD EPYC).", "pydefect, finite-size charge corrections, 28 runs: 2 to 5 s each on 4 vCPUs, summing to 71 s.", "Its runs, timed or not, include those on the perfect crystal, and the semilocal search for the defect's structures."]}}